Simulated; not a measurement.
{"formula": "BaAg2GeSeS3", "space_group": "Cm", "property": "large polarons", "method": {"name": "r²SCAN+rVV10, by Fröhlich's model and Feynman's solution of it, from the band masses, the Born charges and the vibrations at Γ, with the response to a field in r²SCAN", "program": "dft", "known_error": "In our tests on six simple semiconductors and halides, the electrons' coupling lay within 20% of the value that follows from measurements in five (listed by Devreese, arXiv:cond-mat/0004497) and was half of it in CuCl (whose measured phonon we took from memory), and holes, edges of d or f bands and compounds of Pb, Bi or Po weren't tested."}, "notes": ["Spin–orbit coupling is left out. Where an edge is made of the levels of Se, other than s levels, it can change that carrier's mass severalfold, and the other values change with the mass.", "Masses are in electron masses, at the polar phonons' energy from each band edge, and α is the Fröhlich coupling. The model leaves out short-range forces, which can trap a carrier whatever its α.", "Here k is in the reciprocal vectors of the cell that is given.", "The remaining notes are on the crystal's structure and ground state.", "r²SCAN+rVV10 puts Cu's and Ag's filled d levels too high, so such a compound's gap is typically 0.6 to 1.1 eV too narrow, and can close."], "caution": "Some of these results are doubtful; see the notes after them.", "structure": {"cell": {"a": 8.077, "b": 9.672, "c": 6.331, "beta": 129.19}, "sites": [["Ag", "4b", 0, 0.2428, 0], ["Ba", "2a", 0.5018, 0, 0.487], ["Ge", "2a", 0.0178, 0, 0.51], ["Se", "2a", 0.6597, 0, 0.1103], ["S", "2a", 0.0416, 0, 0.8787], ["S", "4b", 0.1689, 0.1897, 0.5043]], "relaxed_in": "r²SCAN+rVV10", "starting_structure": "a calculated one from the Open Quantum Materials Database"}, "values": {"electron_frohlich_coupling": null, "electron_polaron_binding_meV": null, "electron_polaron_mass_m_e": null, "hole_frohlich_coupling": null, "hole_polaron_binding_meV": null, "hole_polaron_mass_m_e": null, "mean_longitudinal_polar_phonon_meV": null}, "ground_state": {"method": "r²SCAN+rVV10", "program": "dft", "energy_above_hull_meV_per_atom": 5, "magnetic_order": "none"}, "notes_on_the_results": {"notes": ["A vibration at Γ is too near zero to tell whether the crystal would distort. It lies at 16i cm⁻¹, and its kinetic energy is 99% Ag.", "ε∞ is 6.35. What follows is for the undistorted crystal, and leaves out any vibration that stays imaginary with the long wave's own field. By the others, 1/ε∞ − 1/ε₀, as a mean over directions, is 0.0639. The longitudinal polar modes that screen most lie between 15 and 50 meV. One mean stands for them only roughly. Of all this, only ε∞ counts as a value.", "Electrons, at Γ: the conductivity mass is 0.21, and α uses ⟨√m⟩² = 0.21. Summed over the polar modes, α is 0.71, and with a mean phonon of 25 meV the length √(ħ/2mω) is 26.5 Å. The polaron is bound by 18.2 meV, and its mass is 0.24. None of these numbers for the electrons counts as a value, since the crystal may distort.", "Holes, at the zone-boundary point k = (1, 0, −0.5): the conductivity mass is 0.50, and α uses ⟨√m⟩² = 0.52. Summed over the polar modes, α is 1.11, and with a mean phonon of 25 meV the length √(ħ/2mω) is 17.0 Å. The polaron is bound by 28.5 meV, and its mass is 0.62. None of these numbers for the holes counts as a value, since the crystal may distort.", "With so narrow a calculated gap, ε∞ and a light band's mass can be far off, and the polarons' values with them."]}, "run_times": {"this_property": ["r²SCAN+rVV10 finite-difference Γ-point phonons with their ground state (8 atoms, 5×5×5 k-mesh): 2.1 min on 16 vCPUs (Intel Xeon).", "r²SCAN DFPT permittivity and Born charges with their ground state (8 atoms, 5×5×5 k-mesh, further k-points of its own for the field's response): 26 s on 16 vCPUs (AMD EPYC).", "r²SCAN+rVV10 single point with band energies, 2 runs (8 atoms, 5×5×5 k-mesh, bands at 105 k-points): 9 to 14 s each on 16 vCPUs.", "Together these used 47 vCPU-minutes."]}}